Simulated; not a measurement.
{"formula": "Ca3Zn8Ga", "space_group": "R3m", "property": "orbital make-up of the electronic states", "method": {"name": "r²SCAN, with Löwdin's projections of the states", "program": "our DFT code", "known_error": "In our tests on 61 crystals, our DFT code and VASP agreed within 0.05 eV on a centre and 1 point on a share nine times in ten, but another choice of orbitals often changes a share by 10 to 60% of itself, and typically moves a centre by 0.1 eV, or by 0.3 for an early metal's d and 0.7 for a metal's p."}, "notes": ["Our DFT code projects the states on free atoms' orbitals, made orthogonal by Löwdin's method, and our own script averages over energy, so counts and shares are approximate.", "A shell's centre is the mean energy of the middle 80% of its filled states, over all its element's atoms, and its marks are the means around their 10% and 90% points. Its count includes its share of the bonds, so a formally empty shell has one too.", "In our tests against measurement (in arXiv:1505.05245 and arXiv:2007.11150), r²SCAN put the d states of Zn and Cd 1.6 to 3.2 eV too high.", "Energies are from the Fermi level, and states are counted down to −17 eV. A shell may have gaps between its marks, so its centre is a mean and needn't be a level. Weight in a distant band can pull a mark far out, and the centre too.", "Densities of states are of both spins, and are converged to about 5%, except beside narrow peaks and in dips. Those at the Fermi level are averaged over about 0.1 eV, so beside a steep edge they take in its tail.", "The empty d shell of Ca is projected on for the shares, and not for the counts.", "The d shell of Ca is wide enough to take in part of the neighbours' states, so its weight at the Fermi level can be too high."], "caution": "Some of these results are doubtful; see the notes after them.", "structure": {"cell": {"a": 5.42, "c": 26.343}, "sites": [["Ca", "3a", 0, 0, 0], ["Ca", "3a", 0, 0, 0.1266], ["Ca", "3a", 0, 0, 0.5085], ["Zn", "3a", 0, 0, 0.315], ["Zn", "3a", 0, 0, 0.8159], ["Zn", "9b", 0.1659, 0.8341, 0.3977], ["Zn", "9b", 0.1662, 0.8338, 0.8987], ["Ga", "3a", 0, 0, 0.6334]], "relaxed_in": "r²SCAN", "starting_structure": "a calculated one from the Alexandria database"}, "values": {"filled_shells": {"Zn 3d": {"electrons_per_atom": 10.0, "centre_eV": -7.54, "lower_mark_eV": -8.0, "upper_mark_eV": -7.1}, "Ga 4s": {"electrons_per_atom": 1.8, "centre_eV": -5.79, "lower_mark_eV": -8.5, "upper_mark_eV": -1.9}, "Ga 4p": {"electrons_per_atom": 3.2, "centre_eV": -2.72, "lower_mark_eV": -6.7, "upper_mark_eV": -0.6}}, "states_at_the_fermi_level_per_eV_per_atom": 0.38, "mean_states_per_eV_per_atom_in_ranges_from_the_fermi_level": {"−1.5 to 0 eV": 0.38, "−0.3 to 0 eV": 0.37, "0 to 0.3 eV": 0.38, "0 to 1.5 eV": 0.44}, "shares_at_the_fermi_level_percent": {"Ca 3d": 35, "Ga 4p": 8, "Ga 4s": 2, "Zn 3d": 1, "the rest": 53}, "states_at_the_fermi_level_per_eV_per_atom_of_its_element": {"Ca 3d": 0.54, "Zn 3d": 0.008, "Ga 4s": 0.076, "Ga 4p": 0.39}}, "ground_state": {"method": "r²SCAN", "program": "our DFT code", "energy_above_hull_meV_per_atom": 124, "magnetic_order": "none"}, "notes_on_the_results": {"notes": ["Within 1.5 eV of the Fermi level the density of states, per eV and atom and averaged over about 0.1 eV, is highest (0.63) at the upper end of that range. Within 1.5 eV of the Fermi level it is lowest (0.28) at −1.10 eV.", "The rest of the states lies in shells that aren't named, such as most elements' outer s, or in no orbital, as between the atoms. At the Fermi level it is so large that the named shells are a poor description. Most metals' empty p shells aren't projected on, so their neighbours' counts and shares take in part of that weight."]}, "run_times": {"this_property": ["Our DFT code, r²SCAN single point with density of states, 2 runs (12 atoms, 8×8×8 k-mesh, 14×14×14 k-mesh for the density of states): 40 to 41 s each on 16 vCPUs (AMD EPYC).", "Of these, the runs added for the analysis of the shells (methods run: r²SCAN) used 11 vCPU-minutes.", "Of these, the runs added for the analysis of the Fermi level (methods run: r²SCAN) used 11 vCPU-minutes.", "A calculation may also rest on runs that weren't added for it."]}}